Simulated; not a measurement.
{"formula": "BaSb", "space_group": "P-6m2", "property": "refractive index and optical absorption", "method": {"name": "r²SCAN+rVV10 by independent particles, moved to HSE06's gap, without excitons, local fields, phonons or spin–orbit coupling", "program": "dft", "known_error": "In our tests on 54 crystals with direct gaps over 1.2 eV, it missed the refractive index measured below the gap by 3% on average, while Abbe numbers were about a quarter too high, and absorption near the edge was often only half the measured."}, "notes": ["Local fields, which are strong in a molecule or a molecular ion, would lower the index most along its bonds, and can halve the birefringence. If p, d or f levels of Sb form a band edge, spin–orbit coupling mixes them, which can brighten a weak or forbidden transition, though not one that parity forbids.", "The remaining notes are on the crystal's structure and ground state.", "With spin–orbit coupling a gap in r²SCAN+rVV10 is usually too narrow, so it needn't be nearer the real one than the gap without."], "caution": "Some of these results are doubtful; see the notes after them.", "structure": {"cell": {"a": 5.434, "c": 6.685}, "sites": [["Ba", "1a", 0, 0, 0], ["Ba", "1d", "1/3", "2/3", 0.5], ["Sb", "2i", "2/3", "1/3", 0.2238]], "relaxed_in": "r²SCAN+rVV10", "starting_structure": "a calculated one from the Alexandria database"}, "values": {"refractive_index_at_long_wavelengths": 3.08, "electronic_permittivity": 9.94, "refractive_index_at_589_nm": 3.17, "refractive_index_at_589_nm_by_polarisation": {"across c": 3.08, "along c": 3.35}, "birefringence_at_long_wavelengths": 1.41, "birefringence_at_589_nm": 0.273, "abbe_number": null, "onset_of_direct_absorption_at_1_per_μm_eV": 1.55, "onset_above_band_gap_eV": 0.92, "onset_of_direct_absorption_at_10_per_μm_eV": 1.73, "direct_absorption_at_589_nm_per_μm": 43, "efficiency_of_an_ideal_solar_cell_0.5_μm_thick_by_direct_absorption_percent": 8.7}, "ground_state": {"method": "r²SCAN+rVV10", "program": "dft", "energy_above_hull_meV_per_atom": 24, "magnetic_order": "none"}, "notes_on_the_results": {"notes": ["Every transition is moved up by 0.35 eV, which makes the least direct gap 1.45 eV, as in HSE06. The band gap in HSE06 is 0.63 eV, and without phonons nothing is absorbed between the two.", "The transition across r²SCAN+rVV10's least direct gap, at H, is weak: its Kane energy 2|p|²/m is 0.01 eV, as a mean over polarisations (0.02 across c and 0.00 along c). The first transition at that point whose mean Kane energy is 1 eV or more lies 0.50 eV higher.", "The polarisations' onsets lie close together: their spread, from where one reaches 1 per μm to where all do, is 0.02 eV.", "Up to 8 eV, the mean ε₂, smoothed by 0.1 eV, has peaks of 23 at 1.9 eV and 12 at 4.4 eV.", "Light of 589 nm lies above the direct gap, so the index there is the real part of a complex one, which we haven't tested and which can change fast with the wavelength. The mean index doesn't rise from 656 nm to 486, where it is 4.95 and 2.60, so it has no Abbe number.", "The mean indices, the absorption, its onsets and the efficiency are from n and k averaged over the three principal polarisations, whose permittivities are the eigenvalues of the complex tensor. The electronic permittivity is the mean of those eigenvalues in the static limit, and so needn't be the mean index squared. At 589 nm the three polarisations have indices of 3.08, 3.08 and 3.35, and coefficients 4πk/λ of 3.0, 3.0 and 123 per μm. Where the polarisations differ much, a real film or powder can be far from their mean, depending on its grains' size and orientation. Strong transitions at lower photon energies push at least one polarisation's ε₁ near or below zero there. Local fields and those transitions' lifetimes would move and weaken that resonance, so the values at this wavelength are only rough.", "Sunlight (AM1.5G) offers 61.3 mA/cm² above the band gap of 0.63 eV, of which a film 500 nm thick on a mirror, with no reflection at its front, absorbs 28.0 by direct transitions. With only the radiative loss of a perfect absorber with that gap, a film's efficiency would be 8.7%. With so indirect a gap a real film also absorbs with a phonon's help, as silicon does, and could be far more efficient.", "Spin–orbit coupling, which is left out, narrows the least direct gap by 0.18 eV, and may move the onsets by as much.", "The onsets share the error of HSE06's gap. In our tests on 27 semiconductors to which it gave under 1 eV, HSE06 missed the measured gap by 0.2 eV on average.", "The remaining notes are on the crystal's structure and ground state.", "Another structure of this formula, one from OQMD in space group P-62m, lies 22 meV per atom below the crystal.", "In r²SCAN+rVV10, a gap as narrow as this crystal's is often half the real one, or less."]}, "run_times": {"this_property": ["HSE06 single point with band energies (4 atoms, 100 k-points, bands at 4 k-points): 15 s on 16 vCPUs (AMD EPYC).", "r²SCAN+rVV10 single point with independent-particle optics (4 atoms, 294 k-points, 64 bands, k·p interpolation between the k-points): 35 s on 4 vCPUs (AMD EPYC).", "r²SCAN+rVV10 single point with independent-particle optics (4 atoms, 294 k-points, 1 k-point for the optics, 19 empty bands): 21 s on 4 vCPUs (AMD EPYC).", "Together these used 7.7 vCPU-minutes."]}}